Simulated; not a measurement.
{"formula": "Li6Nd(BO3)3", "space_group": "P2_1/c", "property": "orbital make-up of the electronic states", "method": {"name": "r²SCAN, with Löwdin's projections of the states", "program": "our DFT code", "known_error": "In our tests on 61 crystals, our DFT code and VASP agreed within 0.05 eV on a centre and 1 point on a share nine times in ten, but another choice of orbitals often changes a share by 10 to 60% of itself, and typically moves a centre by 0.1 eV, or by 0.3 for an early metal's d and 0.7 for a metal's p."}, "notes": ["Our DFT code projects the states on free atoms' orbitals, made orthogonal by Löwdin's method, and our own script averages over energy, so counts and shares are approximate.", "A shell's centre is the mean energy of the middle 80% of its filled states, over all its element's atoms, and its marks are the means around their 10% and 90% points. Its count includes its share of the bonds, so a formally empty shell has one too.", "What a shell has below the lowest energy that is counted, as in the 2s bands of N, O and F, is left out, so its count can be short.", "Energies are from the valence-band top, and states are counted down to −12 eV. A shell may have gaps between its marks, so its centre is a mean and needn't be a level. Weight in a distant band can pull a mark far out, and the centre too.", "The shares of the highest filled and the lowest empty state are means over any states that are degenerate with them. Those within 0.3 eV can differ, since a flatter band nearby can outweigh that state.", "The d shell of Nd is wide enough to take in part of the neighbours' states, so its weight in the filled states can be too high.", "The remaining notes are on the crystal's structure and ground state.", "Nd is calculated as trivalent, with its 4f electrons held in the core, so their moment and levels are left out. Its PAW file is pslibrary's, regenerated with an added f projector that was set by agreement with VASP.", "The gap in r²SCAN is usually too narrow, but the 4f levels that are left out, above all Pr's and Tb's, can really lie inside a wide gap, and make the real one narrower still."], "caution": "Some of these results are doubtful; see the notes after them.", "structure": {"cell": {"a": 7.275, "b": 16.527, "c": 6.746, "beta": 105.52}, "sites": [["Li", "4e", 0.0469, 0.0295, 0.1704], ["Li", "4e", 0.0564, 0.7029, 0.0523], ["Li", "4e", 0.1925, 0.5341, 0.0551], ["Li", "4e", 0.2119, 0.2052, 0.8681], ["Li", "4e", 0.3598, 0.0504, 0.9221], ["Li", "4e", 0.4282, 0.0028, 0.3249], ["Nd", "4e", 0.4193, 0.6893, 0.8483], ["B", "4e", 0.0559, 0.6129, 0.6869], ["B", "4e", 0.2097, 0.1183, 0.4963], ["B", "4e", 0.4172, 0.6335, 0.3385], ["O", "4e", 0.0343, 0.086, 0.4112], ["O", "4e", 0.0692, 0.6953, 0.7213], ["O", "4e", 0.1068, 0.0753, 0.9247], ["O", "4e", 0.2183, 0.5668, 0.7704], ["O", "4e", 0.2324, 0.1997, 0.5497], ["O", "4e", 0.3416, 0.6821, 0.1692], ["O", "4e", 0.3738, 0.0713, 0.5366], ["O", "4e", 0.4174, 0.5518, 0.3242], ["O", "4e", 0.4987, 0.172, 0.9759]], "relaxed_in": "r²SCAN", "starting_structure": "a calculated one from the Materials Project"}, "values": {"filled_shells": {"Nd 5d": {"electrons_per_atom": 1.2, "centre_eV": -3.01, "lower_mark_eV": -5.4, "upper_mark_eV": -0.8}, "B 2p": {"electrons_per_atom": 1.1, "centre_eV": -4.16, "lower_mark_eV": -4.9, "upper_mark_eV": -3.1}, "O 2p": {"electrons_per_atom": 5.1, "centre_eV": -2.48, "lower_mark_eV": -5.2, "upper_mark_eV": -0.7}}, "shares_within_0.3_eV_of_the_valence_band_top_percent": {"O 2p": 97, "Nd 5d": 1, "the rest": 2}, "shares_within_0.3_eV_of_the_conduction_band_bottom_percent": {"Nd 5d": 16, "O 2p": 5, "B 2p": 1, "the rest": 78}, "shares_of_the_highest_filled_state_percent": {"O 2p": 98, "the rest": 1}, "shares_of_the_lowest_empty_state_percent": {"Nd 5d": 7, "O 2p": 2, "B 2p": 1, "the rest": 90}}, "ground_state": {"method": "r²SCAN", "program": "our DFT code", "energy_above_hull_meV_per_atom": 6, "magnetic_order_without_4f_moments": "none"}, "notes_on_the_results": {"notes": ["The rest of the states lies in shells that aren't named, such as most elements' outer s, or in no orbital, as between the atoms. At the conduction-band bottom it is so large that the named shells are a poor description. Most metals' empty p shells aren't projected on, so their neighbours' counts and shares take in part of that weight."]}, "run_times": {"this_property": ["Our DFT code, r²SCAN single point with density of states (76 atoms, 48 k-points, 288-point k-mesh for the density of states): 13 min on 16 vCPUs (Intel Xeon)."]}}